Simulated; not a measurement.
{"formula": "CuAlGeTe4", "space_group": "I-4", "property": "Pockels effect", "method": {"name": "r²SCAN perturbation theory for χ⁽²⁾, the Raman tensors and the Born charges, and r²SCAN+rVV10 finite displacements for the vibrations at Γ, in a clamped cell at 0 K and at low optical frequency", "program": "The DFT code, with our own scripts for combining those by Veithen, Gonze and Ghosez's formula", "known_error": "In our tests on three crystals whose gaps in r²SCAN are under 1.5 eV, CdSe's r was 0.9 times the measured one, GaAs's 1.4 times, and CuCl's had the wrong sign."}, "notes": ["r is in Voigt's notation, with x, y and z along a, b and c. Symmetry gives the entries that aren't listed, and all change sign in the inverted crystal.", "Each largest value is over all polarisations of the light and directions of the field. The field's sense, which isn't given, is the one that makes r positive, and its parts' signs follow that.", "A field E changes the refractive index n by −n³rE/2.", "Copper's filled 3d levels lie too high in r²SCAN, which often makes the gap far too narrow, so the electrons' response may be several times too large.", "If spin–orbit coupling, which this response leaves out, makes the real gap narrower than r²SCAN's is without it, the electrons' response is probably larger, and if it closes or inverts the gap these values don't hold.", "The remaining notes are on the crystal's structure and ground state.", "r²SCAN+rVV10 puts Cu's and Ag's filled d levels too high, so such a compound's gap is typically 0.6 to 1.1 eV too narrow, and can close.", "With spin–orbit coupling a gap in r²SCAN+rVV10 is usually too narrow, so it needn't be nearer the real one than the gap without."], "structure": {"cell": {"a": 5.917, "c": 11.634}, "sites": [["Cu", "2a", 0, 0, 0], ["Al", "2c", 0, 0.5, 0.25], ["Ge", "2b", 0, 0, 0.5], ["Te", "8g", 0.2287, 0.2659, 0.8679]], "relaxed_in": "r²SCAN+rVV10", "starting_structure": "a calculated one, made by putting other elements into a structure from the Materials Project or the Crystallography Open Database and relaxing it with the learned potential PET-OMat"}, "values": {"largest_r_pm_per_V": 9.77, "largest_n3r_pm_per_V": 403, "largest_n3r_over_the_permittivity_along_the_field_pm_per_V": 29.2, "of_the_largest_r": {"light_polarised": "at θ = 53° from z and φ = 37° from x", "field": "at θ = 57° from z and φ = 28° from x", "electrons_part_pm_per_V": 8.63, "ions_part_pm_per_V": 1.14, "clamped_permittivity_along_the_field": 13.8, "vibrations_that_give_most": [{"frequency_cm-1": 60, "part_pm_per_V": 0.55, "kinetic_energy": "78% on Te and 15% on Cu"}, {"frequency_cm-1": 82, "part_pm_per_V": 0.41, "kinetic_energy": "74% on Te and 13% on Ge"}, {"frequency_cm-1": 159, "part_pm_per_V": 0.35, "kinetic_energy": "63% on Cu and 37% on Te"}]}, "r_pm_per_V": {"r63": 7.83, "r41": 7.8, "r51": 3.61, "r13": 2.32}, "electrons_parts_pm_per_V": {"r63": 7.02, "r41": 7.24, "r51": 2.29, "r13": 2.22}, "ions_parts_pm_per_V": {"r63": 0.81, "r41": 0.56, "r51": 1.32, "r13": 0.11}, "refractive_indices_for_light_polarised": {"across c": 3.474, "along c": 3.42}}, "ground_state": {"method": "r²SCAN+rVV10", "program": "dft", "energy_above_hull_meV_per_atom": 0, "magnetic_order": "none"}, "notes_on_the_results": {"notes": ["The electrons' response keeps r²SCAN's own gap, which is about 0.4 eV on its k-mesh, though a mesh can miss the band edges. The cell is clamped, as above its acoustic resonances, so the part that a piezoelectric strain adds is left out.", "The product n³r is largest for about the same light and field as r.", "The ratio of n³r to the clamped permittivity along the field is largest for about the same light and field as r."]}, "run_times": {"this_property": ["r²SCAN DFPT Raman tensors and χ⁽²⁾ with their ground state (7 atoms, 4×4×4 k-mesh, 9×9×9 k-mesh for the density and further k-points of its own for the field's response): 18 min on 16 vCPUs (AMD EPYC).", "r²SCAN+rVV10 finite-difference Γ-point phonons with their ground state (7 atoms, 128 k-points): 49 s on 16 vCPUs (AMD EPYC).", "r²SCAN DFPT permittivity and Born charges with their ground state (7 atoms, 128 k-points, 432-point k-mesh for the density and further k-points of its own for the field's response): 2.3 min on 4 vCPUs (AMD EPYC 9R45).", "Together these used 5.1 vCPU-hours."]}}